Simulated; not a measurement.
{"formula": "C16H22CdN4O8", "space_group": "P-1", "property": "effective masses", "method": {"name": "r²SCAN+rVV10 without spin–orbit coupling or phonons, as the bare bands' conductivity masses, averaged over each edge's carriers at 300 K", "program": "The DFT code and BoltzTraP2 26.3.1", "known_error": "We have no test on bands as narrow as its holes', whose masses depend strongly on the functional, and whose real carriers often hop as small polarons, while in our tests the electrons' masses of 12 semiconductors were 8% off HSE06's."}, "notes": ["A carrier's mass is the harmonic mean over directions.", "The distance to the next band is the least at one k-point, among the states within 0.1 eV of the edge.", "Values are capped at 50 mₑ. A heavier mass is only rough, and the interpolation's noise can make it far too light.", "Coordinates of k are in the reciprocal axes of the conventional cell.", "The remaining notes are on the crystal's structure and ground state.", "The gap in r²SCAN+rVV10 is typically 20 to 30% too narrow, by our tests."], "caution": "Some of these results are doubtful; see the notes after them.", "structure": {"cell": {"a": 7.261, "b": 8.329, "c": 8.699, "alpha": 94.36, "beta": 112.37, "gamma": 103.57}, "sites": [["N", "2i", 0.0283, 0.5676, 0.4642], ["N", "2i", 0.1414, 0.0174, 0.2908], ["H", "2i", 0.0303, 0.2281, 0.7478], ["H", "2i", 0.1108, 0.5426, 0.2618], ["H", "2i", 0.137, 0.7117, 0.7034], ["H", "2i", 0.1673, 0.7162, 0.0553], ["H", "2i", 0.1777, 0.4513, 0.1347], ["H", "2i", 0.321, 0.8309, 0.9928], ["H", "2i", 0.3247, 0.2623, 0.3501], ["H", "2i", 0.304, 0.5542, 0.9094], ["H", "2i", 0.392, -0.0019, 0.7659], ["H", "2i", 0.4435, 0.4724, 0.8097], ["H", "2i", 0.4992, 0.2601, 0.6589], ["Cd", "1a", 0, 0, 0], ["C", "2i", 0.0878, 0.8769, 0.3463], ["C", "2i", 0.1121, 0.7074, 0.5708], ["C", "2i", 0.1751, 0.8633, 0.5163], ["C", "2i", 0.2858, 0.1515, 0.4025], ["C", "2i", 0.3225, 0.0042, 0.6326], ["C", "2i", 0.3797, 0.15, 0.574], ["C", "2i", 0.3958, 0.2807, 0.0433], ["C", "2i", 0.4575, 0.545, 0.926], ["O", "2i", 0.177, 0.8012, 0.9845], ["O", "2i", 0.1887, 0.5617, 0.1922], ["O", "2i", 0.2184, 0.2732, 0.0431], ["O", "2i", 0.4488, 0.1528, 0.017]], "relaxed_in": "r²SCAN+rVV10", "starting_structure": "a measured one from the Crystallography Open Database"}, "values": {"electron_mass_mₑ": 1.5, "electron_masses_by_direction_mₑ": {"along b": 0.54, "at 14° from a": 8.1, "at 6° from the normal to the ab plane": 33}, "electron_mass_within_layers_mₑ": 1.7, "electron_density_of_states_mass_mₑ": 3.2, "effective_density_of_conduction_states_at_300_K_per_cm3": 1.5e+20, "conduction_bottom_at": "zone-boundary point k = (0, 0.5, 0)", "distance_to_the_next_conduction_band_eV": 1.3, "hole_mass_mₑ": 3.1, "hole_masses_by_direction_mₑ": {"at 11° from the normal to the ac plane": 1.8, "at 2° from a": 2.4, "normal to the ab plane": "over 50"}, "hole_mass_within_layers_mₑ": 3.2, "hole_density_of_states_mass_mₑ": 4.0, "effective_density_of_valence_states_at_300_K_per_cm3": 2e+20, "valence_top_at": "Γ", "distance_to_the_next_valence_band_eV": 0.19}, "ground_state": {"method": "r²SCAN+rVV10", "program": "dft", "energy_above_hull_meV_per_atom": 173, "magnetic_order": "none"}, "notes_on_the_results": {"notes": ["Holes, whose edge lies at Γ: 1.81 mₑ at 11° from the normal to the ac plane, 2.39 at 2° from a and 95 normal to the ab plane, with a harmonic mean of 3.06. Within the layers the mass runs from 1.93 mₑ at 4° from [110] to 9.74 at 2° from [101], with a harmonic mean of 3.22. Their density-of-states mass, with all bands and valleys, is 4.00 mₑ. At the edge's own wavevector, the next band lies 0.37 eV lower. Among the states within 0.1 eV of the edge, that vertical distance falls to about 0.19 eV.", "HSE06 puts the valence top at zone-boundary point k = (−0.5, 0.5, 0.5), so the holes' masses may differ from these.", "The remaining notes are on the crystal's structure and ground state.", "Its volume ends 5% smaller than in the measured structure from which it began. The calculation leaves out thermal and zero-point expansion."]}, "run_times": {"this_property": ["r²SCAN+rVV10 single point with band energies, 5 runs (51 atoms, 24 k-points): from 18 s (bands at 71 k-points) to 40 s (bands at 320 k-points) on 16 vCPUs (AMD EPYC), summing to 2.8 min.", "BoltzTraP2, band interpolation and Boltzmann transport (51 atoms, 5 bands, 598 irreducible k-points): 9 s on 4 vCPUs (AMD EPYC).", "Together these used 46 vCPU-minutes."]}}